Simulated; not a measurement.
{"film": "amorphous In–Ga–Zn oxide (In:Ga:Zn = 1:1:4)", "defect": "an oxygen vacancy", "method": "Plane-wave PAW DFT in VASP 6.6.1, with the potentials In_d, Ga_d_GW, Zn, O and H, at 450 eV, in a periodic amorphous cell of about 72 metal atoms, made self-consistent at the one k-point (¼, ¼, ¼). Each run begins with a rough one in PBEsol, which in a charged cell gives a BRMIX warning, as it starts from neutral atoms. Every run is a single point at a structure that r²SCAN relaxed in our DFT code, in a cell that a learned potential had quenched. A defect's structure is a minimum from a search about one site. It needn't be the lowest there, nor its charge the stable one. The cell has one defect for about 100 O, and a uniform background cancels any charge. Its O are matched to the perfect film's by the least movement, which also names any vacant site, and a distance from the defect is from the nearest of that site and its H. r²SCAN and LAK are meta-GGAs, and HSE06 is a screened hybrid. A quadrupole coupling, as NMR sees it, is C_Q = eQV_zz/h, where V_zz is the largest principal value in size of the electric field gradient at the nucleus, with the atoms at rest and no spin. η is that tensor's asymmetry, from 0 to 1, and near 1 the sign of C_Q means little. Q is 2.85783 for ²H, −25.58 for ¹⁷O, 772 for ¹¹⁵In, 107 for ⁷¹Ga and 122 for ⁶⁷Zn, in mb (Pyykkö, Mol. Phys. 116, 1328, 2018), the last good to 8%. The cores are frozen, so their polarisation is left out. The atoms described are any H, any hydroxyl's O, the nearest metal to any H on metal and, where electrons are trapped, the nearby metal or pair of metals whose spheres gain most s electrons in r²SCAN. Beside an H, those must also match the metals that hold the electrons in our DFT code. If that leaves no O or no metal, the most changed one is added, which is that within 4 Å whose 1s level the defect moves most, up or down. In, Ga and Zn count as bonded to O within 2.65, 2.35 and 2.5 Å, and to H within 2.45, 2.2 and 2.25, and H to O within 1.3.", "film's_making": "The film is modelled by 6 cubic, periodic and stoichiometric cells of 156 atoms, with no surface and no hydrogen of their own. A learned potential cooled each from a melt, at 10 K/ps from 1,900 to 700 K, at no pressure. 2 more of this film's cells were dropped for beginning to crystallise. r²SCAN relaxed the cells to zero pressure, though a cube keeps a shear stress of about 1 GPa, and aged them: it put a vacancy (neutral, and +2) or a proton at each O, or a hydride beside each metal atom, relaxed, undid that and relaxed again, and kept any form that was over 0.04 eV lower with no O–O or metal–metal bond. A wider search can still find lower ones. A sputtered or ALD film isn't made so, and its structure may differ.", "known_errors": "Against PySCF's r²SCAN with all electrons in 11 small molecules, the gradients at In, Ga and Zn were on average 10 to 12% too small with the usual potentials, and 2 to 4% with semicore ones, which free the next s and p shells. With either they were about 4% too small at O, and 3% too large at H. In four cells of amorphous InGaZnO₄, semicore potentials raised In's by 10%, Ga's by 9% and Zn's by 4%. No value here is corrected for that. In five defects' cells with the usual potentials, a cutoff of 600 eV or four k-points moved an element's in r²SCAN by under 1% on average. No larger cell was tried, and no second code has repeated a film.", "lab_check": "Against seven measured couplings of Zn, Ga and O in crystalline oxides and hydroxides, r²SCAN's median miss was 20%, which misses our bar of 15%, LAK's 20% and HSE06's 18%. r²SCAN's were 20 to 26% too small at three Ga, 43% at the one Zn, and up to 17% too large at three O. With semicore potentials, which we tried afterwards, its median miss was 18%. We found none at In or H, or in a film.", "series": "Quadrupole couplings: oxygen vacancies in amorphous In–Ga–Zn oxide (In:Ga:Zn = 1:1:4)", "cell": {"name": "cell 6, site 118", "atoms_with_no_defect": "In12 Ga12 Zn48 O84", "side_Å": 12.51, "film's_density_g/cm³": 5.7}, "charge": "0", "metals_about_the_vacant_site_in_the_perfect_film": "In2Zn2", "atoms_within_4_Å_of_the_defect_or_described_below,_by_their_numbers_in_this_cell,_xyz_in_Å": "the vacant site: 0.00 0.00 0.00; In 10: 0.60 1.11 -0.84; Zn 46: -0.37 0.52 1.63; Zn 53: -2.14 0.03 -0.38; O 144: -1.60 -1.23 1.33; O 143: 1.84 -0.71 -1.54; O 128: -1.85 -1.07 -1.99; O 110: 2.58 1.48 0.12; Ga 14: -0.78 -2.82 0.84; In 2: 2.03 -2.29 -0.16; O 84: -0.05 -3.03 -0.90; O 81: -1.63 1.99 1.89; O 89: 1.14 0.82 2.91; Zn 62: 2.74 0.38 1.70; O 115: 0.90 -2.70 1.58; O 86: 0.45 1.32 -2.97; O 107: -0.33 3.19 -0.99; O 138: -2.55 1.48 -1.76; Ga 18: -0.72 -2.39 -2.59; Zn 34: -1.46 3.38 0.54; Zn 55: 1.42 -0.31 -3.47; Zn 51: 3.62 0.11 -1.12; O 88: 3.59 -1.10 0.54", "about_this_form": ["In r²SCAN this form's highest filled level lies 0.3 to 0.7 eV under the conduction edge. "], "nuclei": [{"nucleus": "¹⁷O of atom 84", "is": "the most changed O within 4 Å", "neighbours_(and_how_many_O_each_metal_has)": "Ga at 1.90 Å (4 O), Ga at 1.93 Å (4 O), Zn at 2.04 Å (4 O), In at 2.33 Å (5 O)", "from_the_defect_Å": 3.16, "in_the_perfect_film": "Ga at 1.88 Å (4 O), Zn at 1.95 Å (4 O), In at 2.16 Å (6 O)", "moved_from_there_Å": 0.2, "in_the_perfect_film_in_r²SCAN": {"C_Q_MHz": 2.83, "η": 0.72}, "C_Q_MHz": {"r²SCAN": -2.79, "LAK": -2.66, "HSE06": -2.88}, "η": {"r²SCAN": 0.84, "LAK": 0.82, "HSE06": 0.84}}, {"nucleus": "¹¹⁵In of atom 10", "is": "a metal with a share of the trapped electrons", "neighbours": "O at 2.15, 2.23, 2.29 and 2.31 Å; nearest metal Zn at 2.72 Å", "from_the_defect_Å": 1.51, "in_the_perfect_film": "O at 2.08, 2.11, 2.13, 2.19 and 2.27 Å; nearest metal Zn at 3.03 Å", "moved_from_there_Å": 0.62, "s_electrons_gained_in_r²SCAN": 0.13, "in_the_perfect_film_in_r²SCAN": {"C_Q_MHz": -174, "η": 0.26}, "C_Q_MHz": {"r²SCAN": -239, "LAK": -253, "HSE06": -261}, "η": {"r²SCAN": 0.6, "LAK": 0.54, "HSE06": 0.57}}, {"nucleus": "⁶⁷Zn of atom 46", "is": "a metal with a share of the trapped electrons", "neighbours": "O at 1.95, 2.00 and 2.15 Å; nearest metal In at 2.72 Å", "from_the_defect_Å": 1.75, "in_the_perfect_film": "O at 1.97, 1.98, 1.99 and 2.09 Å; nearest metal Zn at 2.89 Å", "moved_from_there_Å": 0.33, "s_electrons_gained_in_r²SCAN": 0.06, "in_the_perfect_film_in_r²SCAN": {"C_Q_MHz": 14.9, "η": 0.83}, "C_Q_MHz": {"r²SCAN": 17.6, "LAK": 17.5, "HSE06": 17.5}, "η": {"r²SCAN": 0.09, "LAK": 0.04, "HSE06": 0.06}}], "other_atoms_within_4_Å": {"columns": "the atom (and its neighbours), its distance from the defect in Å, C_Q in MHz in the perfect film in r²SCAN, the same here in r²SCAN, LAK and HSE06, and η here in r²SCAN", "rows": ["Zn 53 (4 O, was 5 O) 2.18 -18.1 -7.1 -7.2 -7.5 0.67", "O 144 (GaZn3) 2.41 3.35 3.64 3.45 3.77 0.58", "O 143 (In2Zn2) 2.50 -2.27 -2.63 -2.46 -2.87 0.83", "O 128 (In2GaZn) 2.92 -2.24 -1.71 -1.67 -1.72 0.84", "O 110 (In2Zn2) 2.97 -2.63 2.68 2.60 2.81 0.37", "Ga 14 (4 O) 3.04 15.1 15.5 15.5 16.2 0.08", "In 2 (5 O, was 6 O) 3.07 358 222 218 235 0.53", "O 81 (GaZn2) 3.19 4.74 4.02 3.71 4.21 0.32", "O 89 (In2Zn2) 3.23 -2.45 -2.11 -1.97 -2.20 0.65", "Zn 62 (4 O) 3.25 34.7 39.5 40.1 39.7 0.44", "O 115 (InGaZn) 3.26 3.75 3.76 3.46 3.99 0.13", "O 86 (In2Zn2) 3.28 2.17 2.90 2.65 3.07 0.54", "O 107 (In2Zn2) 3.36 1.97 1.42 1.41 1.45 0.71", "O 138 (In2Zn2) 3.44 -3.27 -4.11 -3.97 -4.26 0.60", "Ga 18 (4 O) 3.60 -28.9 -26.0 -26.0 -27.3 0.42", "Zn 34 (4 O) 3.72 17.9 17.6 17.9 18.1 0.91", "Zn 55 (4 O) 3.76 13.6 19.5 19.9 19.8 0.03", "Zn 51 (5 O) 3.79 22.1 -27.5 -27.9 -28.5 0.41", "O 88 (InZn3) 3.80 3.16 2.60 2.57 2.66 0.30"]}, "run_times": ["r²SCAN ground state, with core levels and field gradients, in VASP, 2 runs (155 to 156 atoms): 551 to 728 s each on 16 vCPUs (AMD EPYC, Intel Xeon).", "LAK ground state, with core levels and field gradients, in VASP (155 atoms): 633 s on 16 vCPUs (Intel Xeon).", "HSE06 ground state, with core levels and field gradients, in VASP (155 atoms): 3,738 s on 16 vCPUs (AMD EPYC)."]}